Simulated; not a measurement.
{"formula": "Hf3TiO8", "space_group": "P-1", "property": "Seebeck coefficient against doping and temperature", "of": {"carriers": "electrons"}, "method": {"name": "Boltzmann equation at a constant relaxation time, on HSE06's bands with spin–orbit coupling, as our own script fitted them to its levels and r²SCAN's", "program": "The DFT code and BoltzTraP2 26.3.1", "known_error": "In our only tests with gaps over 1 eV in r²SCAN, on three oxides and TiCoSb, whose gaps reach 2.2 eV, it fell short of all 14 measured coefficients, typically by a third. Our checks add no k-points between the lines that a note describes, so a value can occasionally be off by several times what they show, above all where many bands cross near an edge, as in a supercell."}, "notes": ["Each mass is that of one parabolic band with as many electrons and the same conductivity or Seebeck coefficient.", "The values without an axis are for grains of all orientations side by side. In so low a symmetry the axes are the conductivity's principal ones, which are found anew at each doping and temperature.", "While one sign of carrier conducts, the coefficient depends on how the relaxation time changes with energy, and not on its length. The second set of values has scattering in proportion to the density of states, which in doped crystals missed measurements by more, nearly always falling short, and sometimes had the wrong sign.", "Doping only moves the Fermi level in the static crystal's bands, which is crude at 10²¹ per cm³. Phonon drag and polarons are left out, and whether the crystal can be so doped or so heated isn't calculated.", "The remaining notes are on the crystal's structure and ground state.", "In a wide-gap oxide of Ti, V, Nb, Ta, Mo or W, the gap in r²SCAN is typically 0 to 15% below the measured edge of absorption, by our tests."], "caution": "Some of these results are doubtful; see the notes after them.", "values": {"net_doping_per_cm3": [1e+18, 1e+19, 1e+20, 1e+21], "seebeck_coefficient_microvolt_per_K": {"300 K": [-767, -568, -370, -171], "600 K": [-816, -617, -419, -219], "900 K": [-844, -645, -447, -247]}, "seebeck_coefficient_with_scattering_by_density_of_states_microvolt_per_K": {"300 K": [-735, -537, -338, -142], "600 K": [-809, -611, -412, -216], "900 K": [-853, -655, -456, -260]}, "seebeck_coefficient_by_axis_microvolt_per_K": {"best conducting": {"300 K": [-759, -560, -362, -161], "600 K": [-803, -604, -406, -205], "900 K": [-830, -632, -433, -233]}, "second": {"300 K": [-778, -580, -382, -188], "600 K": [-837, -639, -440, -242], "900 K": [-860, -662, -463, -263]}, "third": {"300 K": [-792, -594, -395, -197], "600 K": [-839, -640, -442, -243], "900 K": [-868, -670, -471, -272]}}, "conductivity_over_relaxation_time_1e18_per_ohm_m_s": {"300 K": [0.0028, 0.028, 0.28, 2.5], "600 K": [0.0014, 0.014, 0.14, 1.3], "900 K": [0.00097, 0.0097, 0.096, 0.9]}, "conductivity_over_relaxation_time_by_axis_1e18_per_ohm_m_s": {"best conducting": {"300 K": [0.0059, 0.059, 0.58, 5.0], "600 K": [0.0027, 0.027, 0.27, 2.4], "900 K": [0.0017, 0.017, 0.17, 1.6]}, "second": {"300 K": [0.0015, 0.015, 0.15, 1.3], "600 K": [0.00088, 0.0088, 0.087, 0.82], "900 K": [0.00064, 0.0064, 0.064, 0.61]}, "third": {"300 K": [0.0012, 0.012, 0.12, 1.1], "600 K": [0.00072, 0.0072, 0.071, 0.67], "900 K": [0.00054, 0.0054, 0.054, 0.51]}}, "fermi_level_above_the_conduction_band_bottom_eV": {"300 K": [-0.18, -0.12, -0.06, 0.0], "600 K": [-0.42, -0.3, -0.18, -0.06], "900 K": [-0.67, -0.49, -0.31, -0.13]}, "conductivity_mass_in_electron_masses": {"300 K": [9.9, 9.9, 10, 11], "600 K": [19, 20, 20, 21], "900 K": [29, 29, 29, 31]}, "seebeck_mass_in_electron_masses": {"300 K": [8.3, 8.3, 8.2, 7.4], "600 K": [6.1, 6.1, 6.0, 5.7], "900 K": [5.0, 5.0, 5.0, 4.8]}, "highest_power_factor_over_relaxation_time_1e10_W_per_m_K2_s": {"300 K": 7.3, "600 K": 6.3, "900 K": 5.5}, "doping_at_that_power_factor_per_cm3": {"300 K": 8e+20, "600 K": 1e+21, "900 K": 1e+21}, "seebeck_coefficient_at_that_power_factor_microvolt_per_K": {"300 K": -194, "600 K": -219, "900 K": -247}, "gap_of_these_bands_eV": 4.58}, "structure": {"cell": {"a": 5.044, "b": 5.26, "c": 10.203, "alpha": 90.66, "beta": 90.83, "gamma": 99.17}, "sites": [["Hf", "2i", 0.2154, 0.2859, 0.4804], ["Hf", "2i", 0.2183, 0.2916, 0.9786], ["Hf", "2i", 0.2201, 0.794, 0.7704], ["Ti", "2i", 0.2484, 0.7938, 0.2731], ["O", "2i", 0.0391, 0.0346, 0.6243], ["O", "2i", 0.0505, 0.0217, 0.1219], ["O", "2i", 0.0613, 0.533, 0.6248], ["O", "2i", 0.0633, 0.5293, 0.1342], ["O", "2i", 0.4273, 0.6471, 0.407], ["O", "2i", 0.426, 0.6567, 0.9168], ["O", "2i", 0.4337, 0.137, 0.3383], ["O", "2i", 0.4449, 0.16, 0.8323]], "relaxed_in": "r²SCAN", "starting_structure": "an ordered model of a disordered alloy, made by putting other elements into a structure from the Materials Project or the Crystallography Open Database and relaxing it with the learned potential PET-OMat"}, "ground_state": {"method": "r²SCAN", "program": "dft", "energy_above_hull_meV_per_atom": 27, "magnetic_order": "none"}, "notes_on_the_results": {"notes": ["The electrons are so heavy that they may hop rather than move in bands, which the calculation assumes.", "The bands are r²SCAN's, corrected by a fit to HSE06's own levels at 40 k-points. Near the edges the fit misses a point that is left out of it by about 7 meV, on average.", "The bands have a gap of 4.58 eV, against a gap of 3.33 eV in r²SCAN with spin–orbit coupling.", "Within 0.3 eV of their bottom, the conduction bands have minima at a point near k = (0.22, 0.31, −0.36) (2 valleys) and at the zone-boundary point k = (0.5, −0.5, 0) (one valley, 0.14 eV higher). Here k is in the reciprocal axes of the conventional cell. Valleys with a barrier of under 15 meV between them count as one. Where two bands cross, the interpolation can make the crossing look like a valley.", "The sums count the calculated bands' states within 1.2 eV of the band edges, with BoltzTraP2's limit on the Fermi function's argument (fd._FD_XMAX) set to 60. For the second set, our script finds the mean squared velocity at each energy in bins of 0.005 meV, on up to eight randomly shifted k-meshes.", "BoltzTraP2 interpolated the bands from 1,764 k-points that symmetry leaves distinct, and misses further points near the edges by about 1 meV. The crystal's lattice planes lie up to 10.2 Å apart, so each k-point near a band edge was put on a line of 16 across the zone, at right angles to those planes. As a check, the sums were repeated with lines of half as many, and with a Fourier series that is smoother from one line to the next, each time with other random shifts. That changes the given tables of Seebeck coefficients and conductivities by 1% or less, with a coefficient's size taken as at least 86 μV/K and at most 500.", "The highest power factor is sought among the dopings of 10¹⁷ to 10²¹ per cm³ that give the coefficient the carriers' own sign, and leave the Fermi level within 0.5 eV of the gap. At 600 and 900 K it is still rising at one of those limits."]}, "run_times": {"this_property": ["r²SCAN+SOC single point with band energies, 36 runs (24 atoms, 40 k-points): from 28 s (bands at 7 k-points) to 4.5 min (bands at 57 k-points) on 16 vCPUs, summing to 65 min.", "Gaussian-process model of a hybrid's correction to the bands, 3 runs: 2 to 4 s each on 4 vCPUs (AMD EPYC), summing to 9 s.", "HSE06+SOC single point with band energies, 5 runs (24 atoms, 16 k-points, bands at 6 k-points, light settings): 1.9 to 2.4 min each on 32 vCPUs (AMD EPYC), summing to 11 min.", "BoltzTraP2, band interpolation and Boltzmann transport, 3 runs (24 atoms, 19 bands): from 54 s (884 irreducible k-points) to 88 s (1,764 irreducible k-points) on 4 vCPUs (Intel Xeon), summing to 3.7 min.", "BoltzTraP2, band interpolation and search for valleys (24 atoms, 19 bands, 350 irreducible k-points): 7 s on 4 vCPUs (Intel Xeon).", "Together these used 24 vCPU-hours."]}}